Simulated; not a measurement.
{"material": "amorphous SiO₂/largely crystalline HfO₂ with an oxide layer of 75% In and 25% Ti", "family": "dipole layers between amorphous silica and largely crystalline hafnia", "design": {"dopant": "In", "codopant": "Ti", "share": 25}, "added_cations_1e14_per_cm2": {"In": 5.44, "Ti": 1.81}, "method": "Learned potentials made this structure. NEP89 quenched the two films, and PET-MAD relaxed them, and then, with every mass set to 25 u, melted the middle of the stack at 5000 K, held it at 3200 K for 4.5 ps, cooled it to 1400 K in 9 ps and then to 100 K, and relaxed it. r²SCAN at 500 eV (PAW, Γ point, dipole correction) then relaxed it for up to 12 steps, towards 0.12 eV/Å. Atoms tagged 0 stayed where the potentials put them, and those tagged 2 moved as one body. The undoped stacks' and crystalline oxides' values were calculated beforehand in the DFT code, with the same PAW files. A threshold shift is the vacuum step of a blank, which is the same stack with a layer of HfO₂, less this stack's.", "check_against_measurements": "This method missed its check: for six elements, differences between mean shifts were 0.32 V off, where 0.25 was allowed and predicting no change gives 0.44. That supports a large change's direction, and not its size. The other quantities are unchecked. No measured shift was compared for In. Measured with Ti alone, in other stacks: about +0.25 V for 1 nm of its oxide (Maeng et al., Applied Physics Letters 96, 082905, 2010).", "limits": "There is no silicon channel, gate metal or fixed charge, and the layer was put at the interface by hand. The potentials have no explicit long-range electrostatics. PET-MAD's energies favour large dipoles more than r²SCAN's do, so it probably exaggerates differences between layers. The slab's free faces can set its gap. The melt's height is fixed by an assumed volume for each oxide, which the added thickness mostly repeats.", "note": "This is one small glass. Its step scatters from glass to glass by 0.6 to 1.2 V, depending on the layer, so only the mean of many is a prediction. A state's shares are as the DFT code divides it among the atoms, and another division would give other shares.", "zero_of_the_shifts": "The blank only adds HfO₂ to HfO₂, which should shift nothing, yet its vacuum step lies 0.26 ± 0.05 V from that of the stack with no layer, for an unknown cause. So the zero of these shifts is unsure by about that much, and those from the blank were mostly more negative than the measured ones. This layer's mean shift is negative from the blank and positive from the stack with no layer, so the calculation doesn't show which way it moves a threshold.", "threshold_shift_of_all_cells_V": {"mean": -0.043, "standard_error": 0.065, "cells": 127, "mean_from_the_stack_with_no_layer": 0.22}, "r2SCAN": {"vacuum_step_hafnia_less_silica_eV": -0.947, "slab_gap_eV": 3.154, "highest_filled_state_shares": {"Si": 0.0, "O": 0.95, "Hf": 0.04, "Ti": 0.0, "In": 0.01}, "lowest_empty_state_shares": {"Si": 0.01, "O": 0.22, "Hf": 0.01, "Ti": 0.73, "In": 0.03}, "threshold_shift_V": -0.906, "largest_force_left_eV_per_angstrom": 0.098, "dopants": {"In": {"effective_coordination_number": 4.95, "oxygen_bond_angstrom": 2.122, "share_of_its_oxygens_on_Si": 0.44, "share_of_its_oxygens_on_Hf": 0.7}, "Ti": {"effective_coordination_number": 4.07, "oxygen_bond_angstrom": 1.854, "share_of_its_oxygens_on_Si": 0.71, "share_of_its_oxygens_on_Hf": 0.14}}, "Si_O_Si_bridges": 39, "oxygens_on_one_Si": 18, "O_O_bonds": 0}, "structure_from_the_learned_potentials": {"cell_angstrom": [10.5, 10.5, 29.0], "elements": "Si Si Si O O O O O Si O O O O O O O O O Si O Si O O O Si O O O O O Si O Si O O Si Si O Si Si Si O O O Si O O O Si O O Si O Si Si O O O O O O O O Si O O O Si Si O Si Si Hf O O Hf Hf O Hf O O O O O O Hf O Hf O Hf Hf O O Hf Hf O O O O Hf O O Hf O O O O Hf Hf Hf O Hf O O O O O Hf O O O O O Hf O Hf Hf O Hf O O O Hf O Hf O O O O O Hf O O O Ti O In O In In O O O O O Ti O O In O O In O In O", "tags": "101000110010010110110100101010110101100011110110011011010001100101011000122122212221121222221212122211121121112211112121112121221111222221211121111111111111111111111", "positions_angstrom": [[6.411, 7.896, 11.176], [5.356, 6.507, 5.905], [5.505, 1.577, 9.24], [4.18, 5.397, 5.744], [1.628, 4.806, 5.672], [1.114, 8.47, 7.839], [4.478, 2.138, 10.386], [2.365, 2.255, 12.122], [8.049, 5.33, 6.116], [6.78, 2.412, 8.569], [10.299, 2.132, 15.991], [6.089, 2.103, 6.053], [2.906, 4.525, 7.968], [0.032, 8.824, 13.258], [0.042, 10.028, 6.04], [4.378, 2.091, 13.731], [7.175, 6.469, 11.154], [6.75, 5.894, 5.311], [2.832, 5.61, 9.186], [7.606, 8.942, 11.372], [1.043, 8.726, 6.246], [5.491, 8.008, 9.835], [2.514, 9.02, 5.687], [9.442, 9.755, 8.373], [0.576, 1.574, 9.637], [4.476, 9.098, 7.591], [5.409, 8.029, 12.504], [7.927, 3.803, 6.625], [10.5, 2.406, 13.26], [8.487, 1.21, 6.822], [0.42, 8.036, 11.902], [0.566, 2.993, 10.476], [0.017, 8.71, 8.996], [8.229, 1.617, 14.352], [3.513, 2.834, 6.031], [9.563, 2.586, 14.603], [9.71, 8.719, 14.668], [0.571, 7.324, 5.586], [4.574, 1.642, 6.404], [4.758, 7.742, 8.425], [3.198, 1.372, 11.055], [9.847, 0.881, 10.412], [6.204, 0.278, 9.831], [3.811, 0.156, 12.0], [0.358, 5.767, 6.025], [10.064, 10.043, 15.587], [0.514, 8.948, 10.527], [5.62, 6.753, 7.487], [9.351, 6.058, 8.551], [4.767, 6.127, 17.994], [1.489, 5.926, 10.047], [4.083, 9.208, 6.01], [3.722, 5.167, 10.502], [8.659, 5.818, 11.277], [9.804, 0.37, 7.244], [9.51, 7.499, 9.19], [4.896, 7.964, 5.286], [0.142, 5.61, 7.646], [4.504, 1.344, 8.009], [5.412, 10.475, 14.424], [2.076, 0.937, 9.931], [0.369, 1.413, 7.949], [4.37, 0.25, 5.586], [7.922, 4.878, 13.928], [9.456, 5.36, 5.29], [8.993, 5.132, 9.824], [3.315, 7.041, 8.591], [0.947, 3.041, 12.088], [4.044, 0.519, 13.594], [8.207, 6.273, 7.437], [3.06, 4.377, 6.345], [7.349, 2.369, 7.033], [4.14, 9.94, 16.361], [9.948, 5.163, 23.658], [6.451, 7.97, 23.714], [8.282, 10.146, 19.636], [1.201, 9.121, 23.283], [9.95, 10.413, 23.659], [8.198, 3.87, 23.287], [2.38, 9.182, 16.903], [1.2, 7.651, 21.892], [1.198, 5.127, 21.7], [2.948, 5.163, 23.654], [9.97, 3.735, 19.755], [6.536, 1.001, 20.024], [2.95, 1.287, 22.184], [8.199, 3.375, 18.035], [8.201, 9.12, 23.287], [6.446, 2.72, 23.715], [6.448, 1.284, 22.189], [1.199, 3.871, 23.282], [8.197, 2.399, 21.901], [2.961, 1.0, 20.002], [2.95, 6.537, 22.184], [6.207, 2.163, 14.501], [4.708, 10.376, 21.701], [8.343, 0.762, 17.973], [2.95, 7.973, 23.709], [4.705, 5.127, 21.702], [4.7, 3.871, 23.284], [3.671, 6.063, 13.18], [2.974, 6.233, 20.055], [1.159, 10.114, 19.616], [8.2, 7.65, 21.898], [8.161, 9.174, 14.334], [2.887, 10.208, 14.413], [8.198, 5.124, 21.704], [6.339, 7.411, 18.237], [8.239, 4.928, 19.562], [2.95, 2.242, 18.332], [4.702, 7.651, 21.896], [9.947, 1.285, 22.187], [3.13, 1.325, 16.432], [6.838, 8.773, 16.64], [2.802, 8.994, 19.74], [6.472, 3.791, 19.81], [8.198, 10.375, 21.704], [6.46, 2.272, 18.375], [6.449, 5.161, 23.661], [9.957, 9.011, 19.036], [4.396, 8.056, 15.057], [8.1, 6.356, 18.011], [1.198, 10.376, 21.7], [9.997, 2.356, 18.249], [9.952, 7.972, 23.71], [4.678, 9.975, 19.636], [4.703, 9.121, 23.285], [1.197, 2.4, 21.893], [1.214, 4.921, 19.571], [2.947, 3.746, 19.828], [6.624, 8.967, 19.562], [9.932, 6.222, 20.044], [6.451, 6.534, 22.188], [4.7, 2.401, 21.895], [9.948, 6.536, 22.186], [6.45, 10.411, 23.663], [2.951, 10.413, 23.653], [7.638, 6.383, 14.312], [2.947, 2.723, 23.708], [4.644, 8.661, 17.998], [4.68, 4.833, 19.58], [1.263, 3.416, 18.031], [9.95, 2.722, 23.712], [1.075, 0.879, 18.091], [3.727, 7.76, 13.358], [4.705, 3.282, 18.083], [8.108, 0.002, 10.271], [4.799, 0.664, 18.088], [7.962, 0.06, 16.0], [9.95, 7.275, 17.689], [8.512, 4.678, 12.4], [9.072, 4.114, 14.818], [9.858, 6.829, 11.75], [9.987, 7.477, 15.637], [1.233, 6.291, 17.998], [2.417, 5.69, 11.723], [6.457, 1.694, 16.363], [6.568, 4.001, 14.086], [6.491, 8.004, 14.606], [1.255, 4.566, 12.498], [1.989, 7.574, 12.206], [2.939, 7.433, 18.219], [6.437, 6.312, 20.039], [1.331, 0.462, 15.916], [9.923, 0.997, 20.055]]}, "structure_after_r2SCAN": {"cell_angstrom": [10.5, 10.5, 29.0], "elements": "Si Si Si O O O O O Si O O O O O O O O O Si O Si O O O Si O O O O O Si O Si O O Si Si O Si Si Si O O O Si O O O Si O O Si O Si Si O O O O O O O O Si O O O Si Si O Si Si Hf O O Hf Hf O Hf O O O O O O Hf O Hf O Hf Hf O O Hf Hf O O O O Hf O O Hf O O O O Hf Hf Hf O Hf O O O O O Hf O O O O O Hf O Hf Hf O Hf O O O Hf O Hf O O O O O Hf O O O Ti O In O In In O O O O O Ti O O In O O In O In O", "tags": "101000110010010110110100101010110101100011110110011011010001100101011000122122212221121222221212122211121121112211112121112121221111222221211121111111111111111111111", "positions_angstrom": [[6.448, 7.882, 11.126], [5.356, 6.507, 5.905], [5.527, 1.56, 9.224], [4.18, 5.397, 5.744], [1.628, 4.806, 5.672], [1.114, 8.47, 7.839], [4.506, 2.116, 10.368], [2.377, 2.069, 12.066], [8.049, 5.33, 6.116], [6.78, 2.412, 8.569], [10.404, 1.989, 15.759], [6.089, 2.103, 6.053], [2.906, 4.525, 7.968], [0.256, 8.827, 13.169], [0.042, 10.028, 6.04], [4.527, 1.855, 13.434], [7.247, 6.481, 11.114], [6.75, 5.894, 5.311], [2.856, 5.601, 9.18], [7.593, 8.969, 11.372], [1.043, 8.726, 6.246], [5.519, 8.0, 9.808], [2.514, 9.02, 5.687], [9.442, 9.755, 8.373], [0.63, 1.549, 9.597], [4.476, 9.098, 7.591], [5.433, 7.955, 12.441], [7.927, 3.803, 6.625], [10.514, 2.35, 13.086], [8.487, 1.21, 6.822], [0.551, 7.976, 11.837], [0.669, 2.985, 10.388], [0.017, 8.71, 8.996], [8.308, 1.522, 14.12], [3.513, 2.834, 6.031], [9.619, 2.506, 14.433], [9.885, 8.603, 14.528], [0.571, 7.324, 5.586], [4.574, 1.642, 6.404], [4.758, 7.742, 8.425], [3.236, 1.27, 10.952], [9.914, 0.861, 10.4], [6.257, 0.263, 9.789], [3.874, -0.023, 11.749], [0.358, 5.767, 6.025], [10.211, 9.878, 15.517], [0.602, 8.911, 10.487], [5.62, 6.753, 7.487], [9.351, 6.058, 8.551], [4.995, 5.993, 17.679], [1.534, 5.878, 10.071], [4.083, 9.208, 6.01], [3.805, 5.135, 10.445], [8.72, 5.814, 11.259], [9.804, 0.37, 7.244], [9.503, 7.503, 9.192], [4.896, 7.964, 5.286], [0.142, 5.61, 7.646], [4.504, 1.344, 8.009], [5.589, 10.263, 14.173], [2.122, 0.882, 9.812], [0.369, 1.413, 7.949], [4.37, 0.25, 5.586], [7.957, 4.808, 13.876], [9.456, 5.36, 5.29], [9.037, 5.113, 9.811], [3.315, 7.041, 8.591], [1.033, 2.969, 11.998], [4.218, 0.279, 13.332], [8.207, 6.273, 7.437], [3.06, 4.377, 6.345], [7.349, 2.369, 7.033], [4.313, 9.812, 16.136], [10.165, 5.033, 23.339], [6.668, 7.84, 23.394], [8.497, 10.012, 19.336], [1.419, 8.991, 22.963], [10.167, 10.283, 23.34], [8.416, 3.74, 22.968], [2.536, 9.099, 16.718], [1.417, 7.521, 21.573], [1.415, 4.997, 21.381], [3.166, 5.033, 23.335], [10.179, 3.622, 19.469], [6.727, 0.859, 19.723], [3.167, 1.157, 21.865], [8.4, 3.267, 17.749], [8.419, 8.99, 22.968], [6.664, 2.59, 23.395], [6.666, 1.154, 21.87], [1.416, 3.741, 22.963], [8.414, 2.269, 21.581], [3.15, 0.872, 19.696], [3.168, 6.407, 21.865], [6.3, 2.064, 14.278], [4.925, 10.246, 21.382], [8.496, 0.68, 17.706], [3.168, 7.843, 23.39], [4.922, 4.997, 21.383], [4.917, 3.741, 22.965], [3.734, 5.958, 13.19], [3.194, 6.091, 19.737], [1.406, 9.984, 19.301], [8.418, 7.52, 21.579], [8.368, 9.064, 14.119], [3.084, 9.928, 14.153], [8.416, 4.994, 21.385], [6.554, 7.277, 17.922], [8.44, 4.804, 19.245], [3.167, 2.116, 18.026], [4.92, 7.521, 21.577], [10.165, 1.155, 21.868], [3.306, 1.199, 16.081], [6.985, 8.725, 16.383], [3.022, 8.848, 19.474], [6.682, 3.657, 19.528], [8.416, 10.245, 21.385], [6.678, 2.152, 18.109], [6.666, 5.031, 23.342], [10.169, 8.906, 18.741], [4.523, 7.889, 15.009], [8.3, 6.227, 17.697], [1.415, 10.246, 21.381], [10.201, 2.231, 17.988], [10.17, 7.842, 23.391], [4.895, 9.835, 19.352], [4.921, 8.991, 22.966], [1.415, 2.27, 21.574], [1.434, 4.779, 19.247], [3.161, 3.604, 19.51], [6.85, 8.831, 19.246], [10.149, 6.116, 19.686], [6.668, 6.404, 21.869], [4.918, 2.271, 21.576], [10.166, 6.406, 21.867], [6.667, 10.281, 23.344], [3.168, 10.283, 23.334], [7.659, 6.289, 14.315], [3.165, 2.593, 23.389], [4.837, 8.525, 17.742], [4.896, 4.705, 19.263], [1.463, 3.293, 17.725], [10.167, 2.592, 23.392], [1.294, 0.783, 17.797], [3.772, 7.666, 13.368], [4.922, 3.158, 17.783], [8.157, 0.01, 10.273], [4.926, 0.543, 17.817], [8.121, -0.03, 15.759], [10.172, 7.136, 17.471], [8.56, 4.656, 12.353], [9.1, 4.006, 14.736], [9.923, 6.817, 11.748], [10.188, 7.31, 15.405], [1.466, 6.14, 17.677], [2.539, 5.599, 11.71], [6.556, 1.555, 16.113], [6.599, 3.92, 13.969], [6.62, 8.008, 14.37], [1.387, 4.459, 12.476], [2.104, 7.481, 12.139], [3.154, 7.288, 17.919], [6.645, 6.18, 19.718], [1.488, 0.323, 15.666], [10.136, 0.874, 19.743]]}, "run_times": ["melt and quench of 2 cells with the learned potential PET-MAD, 64 runs (165 atoms): 2,012 to 5,506 s each on 4 vCPUs (AMD EPYC, Intel Xeon).", "r²SCAN relaxation, 127 runs (165 atoms): 102 to 1,129 s each on 16 vCPUs (AMD EPYC, Intel Xeon).", "HSE06 single point, 4 runs (165 atoms): 474 to 1,427 s each on 16 vCPUs (AMD EPYC, Intel Xeon)."]}